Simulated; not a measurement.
{"formula": "ScTi4Zn5", "space_group": "P4/mmm", "property": "plasma frequency and Fermi velocity", "method": {"name": "r²SCAN", "program": "The DFT code and BoltzTraP2 26.3.1", "known_error": "In our tests on 28 metals, its plasma frequencies missed the measured ones by 13% in the median and were mostly too high, most of all in the magnets Fe and FeSn, at 1.7 and 2.6 times the measured."}, "notes": ["BoltzTraP2 interpolated the bands from 312 irreducible k-points. The sums over the Fermi surface are at 300 K, without spin–orbit coupling, averaged over magnetic domains. The plasma frequency is Drude's, unscreened. All electrons are taken to have one mean free path λ, which isn't calculated. Correlations that make electrons heavier are left out.", "These are the figures of the magnetic order that is given, and can change much with that order.", "The remaining notes are on the crystal's structure and ground state.", "r²SCAN can give a metal moments that are too large, or that the real one lacks, and can choose the wrong order."], "caution": "The crystal's structure or ground state is in some doubt; see the notes after the results.", "structure": {"cell": {"a": 3.198, "c": 15.615}, "sites": [["Sc", "1a", 0, 0, 0], ["Ti", "2g", 0, 0, 0.2086], ["Ti", "2g", 0, 0, 0.4022], ["Zn", "1d", 0.5, 0.5, 0.5], ["Zn", "2h", 0.5, 0.5, 0.1113], ["Zn", "2h", 0.5, 0.5, 0.3057]], "relaxed_in": "r²SCAN", "starting_structure": "a calculated one from the Alexandria database"}, "values": {"plasma_frequency_eV": 2.21, "rms_fermi_velocity_1e5_m_per_s": 2.96, "resistivity_times_mean_free_path_1e-16_ohm_m2": 31.9, "lowest_plasma_frequency_eV": 1.79, "highest_plasma_frequency_eV": 2.39, "resistivity_times_mean_free_path_along_best_axis_1e-16_ohm_m2": 27.1, "resistivity_times_mean_free_path_along_worst_axis_1e-16_ohm_m2": 49.0}, "ground_state": {"method": "r²SCAN", "program": "dft", "energy_above_hull_meV_per_atom": 34, "magnetic_order": "antiferromagnetic"}, "notes_on_the_results": {"notes": ["The plasma frequency is 2.39 eV in the ab plane and 1.79 along c, with a root mean square of 2.21. On their own k-mesh, these sums have 0.34 states per eV and atom at the Fermi level.", "The resistivity times λ is 27.1 × 10⁻¹⁶ Ω m² in the ab plane and 49.0 along c, with a harmonic mean of 31.9.", "The remaining notes are on the crystal's structure and ground state.", "In its magnetic order, a distortion strains the crystal by up to 0.9%, which is averaged out in the structure that is given."]}, "run_times": {"this_property": ["r²SCAN single point with band energies, 5 runs (20 atoms, 312 k-points, spin-polarised): from 54 s (bands at 64 k-points) to 97 s (bands at 320 k-points) on 16 vCPUs (AMD EPYC), summing to 6.8 min.", "BoltzTraP2, band interpolation and Boltzmann transport, 3 runs (20 atoms, 22 bands): from 5 s (64 irreducible k-points) to 7 s (128 irreducible k-points) on 4 vCPUs (Intel Xeon), summing to 17 s.", "Together these used 1.8 vCPU-hours."]}}